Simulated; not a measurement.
{"formula": "Cs3BiBr6", "space_group": "P4_2/m", "property": "electric field gradients and quadrupole couplings", "method": {"name": "r²SCAN+rVV10", "program": "dft", "known_error": "In our tests on 74 crystals, 83 quadrupole couplings of various elements lay typically 10% from the measured ones, and within 25% four times in five, though small ones can be far off."}, "notes": ["The gradients are for atoms at rest. Vzz is the tensor's principal value of largest size. A coupling is the size of eQVzz/h, for the isotope's tabulated quadrupole moment Q (Stone, IAEA, INDC(NDS)-0833, 2021, and for Bi arXiv:2503.19488). A site's number counts its element's sites in the structure's order. The gradients are calculated with harder PAW data than usual, which can change the gradients at elements other than Bi by about a tenth.", "Spin–orbit coupling is left out, which can move the gradients at and beside Bi. In our tests it moved some heavy elements' by next to nothing, and Bi's in Bi₂Se₃ by over half.", "The remaining notes are on the crystal's structure and ground state.", "Without spin–orbit coupling, the gap in r²SCAN+rVV10 of a compound of Pb, Bi or Po can be far wider than the real one, as it is in PbTe and Bi₂Te₃.", "With spin–orbit coupling a gap in r²SCAN+rVV10 is usually too narrow, so it needn't be nearer the real one than the gap without."], "values": {"sites": {"Cs1": {"Vzz_1e21_V_per_m2": 5.69, "asymmetry": 0.68, "isotope": "133Cs", "quadrupole_coupling_size_MHz": 0.472, "highest_NQR_line_MHz": 0.096}, "Cs2": {"Vzz_1e21_V_per_m2": -2.17, "asymmetry": 0.36, "isotope": "133Cs", "quadrupole_coupling_size_MHz": 0.18, "highest_NQR_line_MHz": 0.038}, "Bi": {"Vzz_1e21_V_per_m2": -5.09, "asymmetry": 0.14, "Vzz_axis": "at right angles to c (towards a neighbouring Br)", "isotope": "209Bi", "quadrupole_coupling_size_MHz": 52.0, "highest_NQR_line_MHz": 8.65}, "Br1": {"Vzz_1e21_V_per_m2": 21.8, "asymmetry": 0.19, "isotope": "79Br", "quadrupole_coupling_size_MHz": 163, "highest_NQR_line_MHz": 82.0}, "Br2": {"Vzz_1e21_V_per_m2": 19.9, "asymmetry": 0.14, "isotope": "79Br", "quadrupole_coupling_size_MHz": 149, "highest_NQR_line_MHz": 74.5}}}, "structure": {"cell": {"a": 9.798, "c": 8}, "sites": [["Cs", "2a", 0, 0, 0], ["Cs", "4j", 0.4078, 0.2344, 0], ["Bi", "2c", 0, 0.5, 0], ["Br", "4j", 0.2804, 0.5782, 0], ["Br", "8k", 0.068, 0.3024, 0.2514]], "relaxed_in": "r²SCAN+rVV10", "starting_structure": "a calculated one from the Open Quantum Materials Database"}, "ground_state": {"method": "r²SCAN+rVV10", "program": "dft", "energy_above_hull_meV_per_atom": 0, "magnetic_order": "none"}, "notes_on_the_results": {"notes": ["Among the atoms of Bi, Vzz lies along 2 different directions.", "By Löwdin's projections, Bi's p orbital along the axis of Vzz holds 0.67 electrons, and the two across it 0.66 each on average. These counts move charge from anions to cations, so they compare only between sites with like neighbours, and to about 0.03 electron. In our tests an imbalance of under 0.2 electron followed the gradient poorly."]}, "run_times": {"this_property": ["r²SCAN+rVV10 single point with electric field gradients (20 atoms, 54 k-points, 800 eV cutoff): 56 s on 16 vCPUs (Intel Xeon).", "r²SCAN+rVV10 single point (20 atoms, 54 k-points): 19 s on 16 vCPUs (Intel Xeon).", "Together these used 20 vCPU-minutes."]}}